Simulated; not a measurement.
{"formula": "C7H14N4O5S", "space_group": "P1", "property": "band gap", "method": {"name": "HSE06, without phonons or spin–orbit coupling, but for the values that name the coupling", "program": "dft", "known_error": "In our tests on crystals of molecules or rare-gas atoms, HSE06's gap was 2 to 4.6 eV narrower than our G₀W₀'s and 3.8 narrower than one measured band gap, though 0.3 above one edge of absorption."}, "notes": ["Coordinates of k are in the reciprocal axes of the conventional cell."], "values": {"band_gap_eV": 4.86, "gap_type": "indirect", "valence_top_at": "zone-boundary point k = (0, 0, 0.5)", "conduction_bottom_at": "zone-boundary point k = (0, 0.5, 0)", "least_direct_gap_eV": 5.04, "least_direct_gap_at": "zone-boundary point k = (0, 0.5, 0)", "band_gap_with_spin_orbit_eV": 4.85}, "structure": {"cell": {"a": 4.76, "b": 5.269, "c": 10.508, "alpha": 101.94, "beta": 92.39, "gamma": 89.27}, "sites": [["C", "1a", 0, 0, 0], ["C", "1a", 0.0091, 0.9647, 0.2392], ["C", "1a", 0.1944, 0.1923, 0.2931], ["C", "1a", 0.493, 0.4402, 0.4336], ["C", "1a", 0.8118, 0.0533, 0.8874], ["C", "1a", 0.8287, 0.9901, 0.1186], ["C", "1a", 0.9757, 0.0722, 0.7691], ["H", "1a", 0.0937, 0.8937, 0.7351], ["H", "1a", 0.0848, 0.4397, 0.8372], ["H", "1a", 0.1439, 0.7929, 0.212], ["H", "1a", 0.154, 0.1563, 0.0264], ["H", "1a", 0.2434, 0.2035, 0.5943], ["H", "1a", 0.3208, 0.7633, 1.004], ["H", "1a", 0.4458, 0.9695, 0.517], ["H", "1a", 0.4898, 0.287, 0.8803], ["H", "1a", 0.5779, 0.6627, 0.2953], ["H", "1a", 0.6611, 0.8932, 0.8577], ["H", "1a", 0.6988, 0.1642, 0.1408], ["H", "1a", 0.7339, 0.6211, 0.0421], ["H", "1a", 0.827, 0.1022, 0.6912], ["H", "1a", 0.9407, 0.925, 0.416], ["O", "1a", 0.1375, 0.7578, 0.9569], ["O", "1a", 0.1753, 0.2788, 0.7946], ["O", "1a", 0.6396, 0.7752, 0.0909], ["O", "1a", 0.6669, 0.2908, 0.9327], ["O", "1a", 0.8241, 0.9254, 0.3363], ["N", "1a", 0.2698, 0.0792, 0.5067], ["N", "1a", 0.2798, 0.368, 0.2326], ["N", "1a", 0.3171, 0.2301, 0.4158], ["N", "1a", 0.4617, 0.5181, 0.3198], ["S", "1a", 0.6906, 0.5651, 0.5661]], "relaxed_in": "r²SCAN+rVV10", "starting_structure": "a measured one from the Crystallography Open Database"}, "ground_state": {"method": "r²SCAN+rVV10", "program": "dft", "energy_above_hull_meV_per_atom": 248, "band_gap_eV": 4.0, "magnetic_order": "none"}, "notes_on_the_results": {"notes": ["The gap with spin–orbit coupling is HSE06's, less the 0.01 eV that the coupling takes from the gap in r²SCAN on this structure."]}, "run_times": {"this_property": ["HSE06 single point with band energies (31 atoms, 24 k-points, bands at 5 k-points): 24 s on 16 vCPUs (AMD EPYC).", "r²SCAN single point, 2 runs (31 atoms): 8 s (40 k-points) and 10 s (144 k-points) on 16 vCPUs.", "r²SCAN single point with band energies, 2 runs (31 atoms, 40 k-points): 6 s (bands at 45 k-points) and 18 s (bands at 139 k-points) on 16 vCPUs.", "r²SCAN+SOC single point with band energies (31 atoms, 40 k-points, with a search for the band edges over many further k-points): 45 s on 16 vCPUs (Intel Xeon).", "Together these used 30 vCPU-minutes.", "Of these, the runs added for a study of the band edges with spin–orbit coupling (methods run: r²SCAN, r²SCAN+SOC) used 23 vCPU-minutes.", "A calculation may also rest on runs that weren't added for it."]}}